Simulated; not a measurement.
{"formula": "Mo4Rh2Ir3", "space_group": "C2/m", "property": "optical response and colour of a metal", "method": {"name": "r²SCAN", "program": "dft", "known_error": "In our tests on 21 metals, its reflectance near 633 nm missed the measured one by 4 percentage points in the median, but by 19 to 28 in copper, TiN and AuAl₂, and in an earlier test by 38 in VN."}, "notes": ["The spectrum is that of independent particles, without local fields or spin–orbit coupling. The free electrons' damping isn't calculated, but taken as 0.1 eV. The transitions between bands are smeared by 0.1 eV, and their lifetimes, which would smooth peaks and dips, are left out.", "A reflectance is a flat surface's at normal incidence, and the colour is that of its mirror reflection in daylight. They and ε are means over polarisations. The film is free-standing and has that mean ε, and the sunlight is AM1.5G. The sphere is far smaller than the wavelength, and a value for a range is a mean over photon energy.", "The lowest plasmon is taken as the first energy at which ε₁ rises through zero with an ε₂ under 2, or under 5 if that zero is sharp."], "structure": {"cell": {"a": 8.727, "b": 3.88, "c": 8.204, "beta": 108.69}, "sites": [["Mo", "4i", 0.0098, 0, 0.336], ["Mo", "4i", 0.3308, 0, 0.107], ["Rh", "4i", 0.3347, 0, 0.78], ["Ir", "2a", 0, 0, 0], ["Ir", "4i", 0.3341, 0, 0.4416]], "relaxed_in": "r²SCAN", "starting_structure": "a calculated one from the Alexandria database"}, "values": {"unscreened_plasma_energy_of_free_electrons_eV": 5.01, "least_unscreened_plasma_energy_over_polarisations_eV": 4.32, "polarisation_of_plasmon_and_onset": "in the direction in which the crystal conducts best", "lowest_plasmon_eV": null, "interband_onset_eV": null, "reflectance_percent": {"450 nm": 65, "550 nm": 66, "633 nm": 67, "650 nm": 67}, "permittivity_at_633_nm": {"ε1": -5.4, "ε2": 42}, "interband_ε2": {"0.5 eV": 142, "0.75 eV": 91, "1 eV": 66, "1.25 eV": 52, "1.5 eV": 46, "2 eV": 41, "3 eV": 29, "5 eV": 11}, "plasmonic_quality_−ε1/ε2_at_633_nm": 0.13, "colour_CIELAB": {"L*": 85, "a*": 1, "b*": 1, "C*": 1}, "sunlight_absorbed_by_an_opaque_piece_percent": 30, "daylight_through_a_10_nm_film_percent": 10, "width_of_hyperbolic_range_eV": 0.0, "absorption_of_a_small_sphere_in_water_um2_per_um3": {"400 to 700 nm": 7.5, "700 to 1350 nm": 2.7}, "mean_interband_ε2_from_800_to_2500_nm": 73}, "ground_state": {"method": "r²SCAN", "program": "dft", "energy_above_hull_meV_per_atom": 85, "magnetic_order": "none"}, "notes_on_the_results": {"notes": ["The free electrons' plasma energy is 5.01 eV (5.4 along b, 5.2 nearly perpendicular to the ab plane and 4.3 at 6° from a). The plasmon is given for light polarised in the direction in which the crystal conducts best. That polarisation's ε₁ first rises through zero at 1.48 eV, but with an ε₂ of 46 that is too damped to count as a plasmon. That polarisation has no plasmon up to 24 eV.", "For light polarised in the direction in which the crystal conducts best, the ε₂ of the transitions between bands is already over 1 at 0.3 eV, the lowest energy that is looked at, so no onset is given.", "At 633 nm, by axis, ε is −11 + 37i nearly perpendicular to the ab plane, −7.4 + 46i along b and 1.6 + 43i at 5° from a. Depending on the polarisation, the reflectance runs from 65 to 69%, a contrast of 4 points.", "The absorption of a small sphere of it in water has no strong, clear peak between 0.5 and 5 eV, but rises to 36 μm² per μm³ by 5 eV. The sphere's plasmon needs ε₁ near −3.5 and a small ε₂.", "From 1.37 eV to 2.07 eV, ε₁ is negative for one polarisation and positive for another. But to count as hyperbolic it has to be larger in size than ε₂ in both, and no such range is 0.05 eV wide. Within that stretch it comes nearest at 1.78 eV, where ε is −13 + 42i nearly perpendicular to the ab plane and 2.9 + 43i at 8° from a."]}, "run_times": {"this_property": ["r²SCAN single point with independent-particle optics (9 atoms, 540 k-points, 158 bands, k·p interpolation between the k-points): 73 s on 16 vCPUs (AMD EPYC)."]}}